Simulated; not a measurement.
{"formula": "ScZr2InN", "space_group": "P4/mmm", "property": "orbital make-up of the electronic states", "method": {"name": "r²SCAN, with Löwdin's projections of the states", "program": "our DFT code", "known_error": "In our tests on 61 crystals, our DFT code and VASP agreed within 0.05 eV on a centre and 1 point on a share nine times in ten, but another choice of orbitals often changes a share by 10 to 60% of itself, and typically moves a centre by 0.1 eV, or by 0.3 for an early metal's d and 0.7 for a metal's p."}, "notes": ["Our DFT code projects the states on free atoms' orbitals, made orthogonal by Löwdin's method, and our own script averages over energy, so counts and shares are approximate.", "A shell's centre is the mean energy of the middle 80% of its filled states, over all its element's atoms, and its marks are the means around their 10% and 90% points. Its count includes its share of the bonds, so a formally empty shell has one too.", "What a shell has below the lowest energy that is counted, as in the 2s bands of N, O and F, is left out, so its count can be short.", "Energies are from the Fermi level, and states are counted down to −12 eV, or −17 for In 5s. A shell may have gaps between its marks, so its centre is a mean and needn't be a level. Weight in a distant band can pull a mark far out, and the centre too.", "Densities of states are of both spins, and are converged to about 5%, except beside narrow peaks and in dips. Those at the Fermi level are averaged over about 0.1 eV, so beside a steep edge they take in its tail.", "The rest of the states lies in shells that aren't named, such as most elements' outer s, or in no orbital, as between the atoms. Most metals' empty p shells aren't projected on, so their neighbours' counts and shares take in part of that weight.", "The d shell of Sc is wide enough to take in part of the neighbours' states, so its weight in the filled states and at the Fermi level can be too high.", "These states are calculated without spin–orbit coupling, which would split In 5p."], "values": {"filled_shells": {"Sc 3d": {"electrons_per_atom": 1.8, "centre_eV": -2.33, "lower_mark_eV": -5.8, "upper_mark_eV": -0.3}, "Zr 4d": {"electrons_per_atom": 2.9, "centre_eV": -2.43, "lower_mark_eV": -5.9, "upper_mark_eV": -0.3}, "In 5s": {"electrons_per_atom": 1.1, "centre_eV": -6.72, "lower_mark_eV": -7.5, "upper_mark_eV": -5.0}, "In 5p": {"electrons_per_atom": 2.6, "centre_eV": -2.6, "lower_mark_eV": -4.3, "upper_mark_eV": -1.9}, "N 2p": {"electrons_per_atom": 4.1, "centre_eV": -5.05, "lower_mark_eV": -6.3, "upper_mark_eV": -3.8}}, "states_at_the_fermi_level_per_eV_per_atom": 0.59, "mean_states_per_eV_per_atom_in_ranges_from_the_fermi_level": {"−1.5 to 0 eV": 0.38, "−0.3 to 0 eV": 0.49, "0 to 0.3 eV": 0.69, "0 to 1.5 eV": 0.9}, "shares_at_the_fermi_level_percent": {"Zr 4d": 69, "Sc 3d": 22, "N 2p": 2, "In 5p": 2, "the rest": 5}, "states_at_the_fermi_level_per_eV_per_atom_of_its_element": {"Sc 3d": 0.64, "Zr 4d": 1.0, "In 5s": 0.003, "In 5p": 0.061, "N 2p": 0.068}}, "structure": {"cell": {"a": 4.501, "c": 4.458}, "sites": [["Sc", "1a", 0, 0, 0], ["Zr", "2e", 0, 0.5, 0.5], ["In", "1c", 0.5, 0.5, 0], ["N", "1b", 0, 0, 0.5]], "relaxed_in": "r²SCAN", "starting_structure": "a calculated one from the Alexandria database"}, "ground_state": {"method": "r²SCAN", "program": "our DFT code", "energy_above_hull_meV_per_atom": 63, "magnetic_order": "none"}, "notes_on_the_results": {"notes": ["Within 1.5 eV of the Fermi level the density of states, per eV and atom and averaged over about 0.1 eV, is highest (1.68) at +0.60 eV. It stays above half of that from +0.38 to +0.97 eV. Within 1.5 eV of the Fermi level it is lowest (0.19) at the lower end of that range."]}, "run_times": {"this_property": ["Our DFT code, r²SCAN single point with density of states (5 atoms, 8×8×8 k-mesh, 15×15×15 k-mesh for the density of states): 26 s on 4 vCPUs (AMD EPYC)."]}}